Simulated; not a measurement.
{"step": "BHN(C(CH3)(NCH3))(CH3)* → Me-amd* + BH*", "abbreviations": {"Me-amd": "N,N'-dimethylacetamidinate, C4H9N2"}, "face": "Ni(111)", "about": "Part of a network of reactions for the thermal atomic layer deposition of Ni on itself. The slab was cut from the crystal at rev-vdW-DF2's lattice (a = 3.497 Å), and is 6.1 Å thick, with its lowest 50% of atoms held. It's a magnet in rev-vdW-DF2, with up to 0.7 μB on an atom, and the learned potentials that proposed its structures take no spin. In rev-vdW-DF2's tests of this slab with Cl, CO and an adatom, a finer k-mesh than the energies' moved an energy of adsorption by up to 0.01 eV (0.8%), a wider cell (where the site was the same) by 0.007 eV (0.4%), and more held layers by 0.01 eV (0.6%), where the percentages are of those energies' mean size. r²SCAN+rVV10 makes the clean slab a stronger magnet than rev-vdW-DF2 does (0.81 μB an atom against 0.65), and can stand apart on it: counted from CH₄ and H₂, it puts a C atom 0.48 eV higher, against at most 0.13 on the pure metals without spin.", "method": "Plane-wave PAW DFT in our DFT code. rev-vdW-DF2 made the structures and vibrations, from starts that learned potentials proposed, and r²SCAN+rVV10, optB88-vdW and RPBE are single points on those structures. optB88-vdW is close kin to rev-vdW-DF2, so their agreement shows little, and RPBE has no dispersion, so it binds large fragments too weakly. A star marks what is adsorbed. Each fragment is alone in its cell on a clean face, where a film that grows is crowded and rough. Energies are electronic, with no zero-point energy unless they say so. The slab is Ni64, with its lowest 32 atoms held, in a cell of 0.85 nm² by 25 Å, with a dipole correction. Its k-mesh is 2×2 shifted for structures and 3×3 shifted for energies, which are extrapolated from a Gaussian smearing of 0.2 eV. Each energy had a search for lower electronic states. rev-vdW-DF2's also tested for a magnet, and the other methods have spin only where it found one. Wavenumbers are with the slab held still, so by the reduced mass the stretch of a bond to one of its atoms is too low, by up to about half where that atom is much the lighter. Reactants and products are each at their lowest found, and apart, from runs that aren't among those timed here. Atoms count as bonded within 1.22 times the sum of their covalent radii plus 0.1 Å, and hollows of different stacking aren't told apart.", "search": "The learned potential PET-MAD began 18 scans and 40 guesses with the bonds half made, and refined the lowest, which it also tried at 24 other places. Another learned potential climbed from 32 copies of the lowest tops. DFT tried 4 of the lowest paths, and a lower one may exist. Moves between sites and conformers are taken to be faster than the step. One calculator jumped between all these structures, which is the likely cause of any warning on its trajectory's energy.", "known_errors": ["Against 15 barriers of small molecules on Ru, Rh, Ir and NiAl, derived from measurements (three are those of functionals that match molecular beams, one of them RPBE), the mean absolute error was 0.41 eV (46% of the mean size) in rev-vdW-DF2, 0.50 (55%) in r²SCAN+rVV10, 0.35 (39%) in optB88-vdW and 0.16 (18%) in RPBE. On average rev-vdW-DF2 put the 7 from the gas 0.56 eV (77%) too low, the 5 splittings on the surface 0.29 eV (31%) too low and the 3 recombinations 0.28 eV (22%) too high. In rev-vdW-DF2, 29 differences between them of over 0.2 eV (0.87 on average) were 58% off, and 86% had the right sign. So rev-vdW-DF2 missed our pass mark (0.2 eV and 25%, with differences under 50% off and 85% right in sign). RPBE met it. Trends between faces are barely tested. No measured case had a halogen, a precursor or a large ligand, or was on Mo or a silicide.", "A random 162 steps were searched again on PET-MAD alone, about three times as hard and from another seed. In rev-vdW-DF2 its top was over 0.1 eV lower (about 14% of a typical barrier) in 24, and that much higher in 11. Only 10 of the lower ones were converged saddles that lead to the products, and those were at most 0.5 eV lower.", "As a test of the program alone, VASP made r²SCAN+rVV10 single points on the same structures for 1099 steps of smaller fragments without spin. Its barriers differed from our DFT code's by a mean 0.004 eV (0.6% of their mean size), and by at most 0.03."], "outcome": "The top is a saddle that was converged on DFT's forces, with a negative curvature along its mode. DFT relaxations from its two sides gave the structures before and after it. Those could stop at 0.05 eV/Å, so either may be a shelf and no true minimum.", "top_above_the_reactants_eV": {"rev-vdW-DF2": 0.87, "r²SCAN+rVV10": 0.83, "optB88-vdW": 0.83, "RPBE": 1.09, "range": "0.26 eV, 29% of their mean size (0.04 eV without RPBE)"}, "reaction_energy_eV": {"rev-vdW-DF2": 0.54, "r²SCAN+rVV10": 0.42, "optB88-vdW": 0.51, "RPBE": 0.78, "range": "0.36 eV, 64% of their mean size (0.12 eV without RPBE)", "signs": "agree"}, "rates": {"about": "By transition-state theory, at kT/h over the highest in free energy of the top and the two sides, with no tunnelling, diffusion or count of equivalent paths. Where two fragments meet, a constant is per site, and is to be multiplied by both coverages. The adsorbate's atoms vibrate harmonically on a rigid slab, with imaginary modes and those under 50 cm⁻¹ raised to that, which understates the entropy of what is loosely bound.", "°C": [200, 300, 400], "forward": {"rev-vdW-DF2_zero_point_change_to_the_top_eV": -0.06, "rev-vdW-DF2_prefactor_over_the_top_at_300_°C_per_s": "6.9e+12", "log10_rate_constant_per_s": {"rev-vdW-DF2": [4.1, 5.7, 6.8], "r²SCAN+rVV10": [4.5, 6.0, 7.1], "optB88-vdW": [4.5, 6.0, 7.1], "RPBE": [1.7, 3.7, 5.1], "range": [2.8, 2.3, 2.0], "range_without_RPBE": [0.4, 0.3, 0.3]}}, "backward": {"rev-vdW-DF2_zero_point_change_to_the_top_eV": 0.01, "rev-vdW-DF2_prefactor_over_the_top_at_300_°C_per_s": "3.3e+12", "log10_rate_constant_per_s": {"rev-vdW-DF2": [8.9, 9.6, 10.0], "r²SCAN+rVV10": [8.0, 8.8, 9.4], "optB88-vdW": [9.0, 9.6, 10.1], "RPBE": [9.0, 9.7, 10.1], "range": [1.0, 0.9, 0.7], "range_without_RPBE": [1.0, 0.8, 0.7]}}}, "in_rev-vdW-DF2": {"apart": {"BHN(C(CH3)(NCH3))(CH3)*": "B to 3 Ni; H to 1 Ni; N to 1 Ni", "BH*": "B to 3 Ni", "Me-amd*": "N to 1 Ni; N to 2 Ni"}, "along_the_path": {"before": {"eV_against_the_top_on_the_structures_mesh": -0.85, "parting_B1–N3_Å": 1.47, "bonded": "B to 3 Ni; H to 1 Ni; N to 1 Ni"}, "top": {"eV_against_the_top_on_the_structures_mesh": 0.0, "parting_B1–N3_Å": 2.2, "bonded": "B to 3 Ni; N to 1 Ni (×2)"}, "after": {"eV_against_the_top_on_the_structures_mesh": -0.3, "parting_B1–N3_Å": 2.99, "bonded": "B to 3 Ni; N to 2 Ni; N to 1 Ni"}}, "at_the_top": {"bonds_to_the_slab_Å": {"B1–Ni(s)": [1.94, 1.94, 2.07], "N3–Ni(s)": [1.94], "N13–Ni(s)": [1.92]}, "own_bonds_Å": {"B1–H2": 1.21, "N3–C4": 1.47, "N3–C8": 1.35, "C8–C9": 1.51, "C8–N13": 1.33, "N13–C14": 1.46}, "bader_charge_e": -0.23, "bader_charges_e": {"B1": 0.7, "N3": -1.08, "C4": 0.32, "C8": 1.01, "C9": 0.02, "N13": -1.09, "C14": 0.32}, "work_function_eV": {"clean": 5.33, "with_it": 3.86}, "d_band_centre_of_the_bonded_atoms_when_clean_eV": -1.46, "moment_of_the_cell_μB": {"clean": 41.45, "with_it": 40.12}, "largest_move_of_a_slab_atom_Å": 0.21, "wavenumbers_cm-1": "145i 54 86 100 112 153 187 194 227 237 254 272 353 365 431 513 517 526 550 615 796 812 957 1000 1021 1067 1079 1099 1125 1139 1343 1355 1372 1399 1406 1420 1425 1426 1437 1459 1487 2507 2879 2894 2929 2944 2955 2961 2968 3028 3061", "structure_Å": "B1 0.00 0.00 1.41; H2 -0.31 0.19 2.56; N3 1.72 -1.17 2.10; C4 2.57 -0.26 2.87; H5 2.13 -0.02 3.86; H6 3.59 -0.65 3.01; H7 2.65 0.69 2.32; C8 1.24 -2.27 2.72; C9 1.62 -2.54 4.16; H10 1.55 -3.61 4.39; H11 2.64 -2.21 4.35; H12 0.95 -2.00 4.85; N13 0.42 -3.09 2.07; C14 -0.23 -4.17 2.82; H15 -0.63 -3.81 3.79; H16 -1.09 -4.54 2.23; H17 0.45 -5.02 3.00; Ni(s) 1.46 -0.84 0.21; Ni(s) 0.23 1.33 0.02; Ni(s) -1.06 -0.86 0.02; Ni(s) 0.21 -3.03 0.16"}}, "run_times": ["a search for a fragment's poses with the learned potential PET-MAD (81 atoms): 633 s on 16 vCPUs (AMD EPYC).", "a search for a step's saddles with the learned potential PET-MAD (81 atoms): 1,550 s on 16 vCPUs (AMD EPYC).", "rev-vdW-DF2 search for a saddle and its ends in our DFT code, with the learned potential PET-MAD choosing the steps, 2 runs (81 atoms): 771 to 2,178 s each on 16 vCPUs (AMD EPYC).", "rev-vdW-DF2 relaxation of a slab in our DFT code (64 atoms): 78 s on 16 vCPUs (AMD EPYC).", "rev-vdW-DF2 single point on a slab in our DFT code, with a search for lower electronic states, 3 runs (64 to 81 atoms): 123 to 472 s each on 16 vCPUs (AMD EPYC).", "r²SCAN+rVV10 single point on a slab in our DFT code, with a search for lower electronic states, 2 runs (64 to 81 atoms): 859 to 1,882 s each on 16 vCPUs (AMD EPYC, Intel Xeon).", "optB88-vdW single point on a slab in our DFT code, with a search for lower electronic states, 2 runs (64 to 81 atoms): 463 to 1,139 s each on 16 vCPUs (Intel Xeon).", "RPBE single point on a slab in our DFT code, with a search for lower electronic states, 2 runs (64 to 81 atoms): 187 to 215 s each on 16 vCPUs (AMD EPYC, Intel Xeon).", "searches for saddles and their ends with a learned potential, and not DFT (81 atoms): 13 s on one shared H100.", "rev-vdW-DF2 force constants of an adsorbate by finite differences in our DFT code, 3 runs (81 atoms): 837 to 1,104 s each on 16 vCPUs (AMD EPYC, Intel Xeon)."]}